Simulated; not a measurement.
{"formula": "Y3Ir2Si4", "space_group": "C2/m", "property": "relaxed structure and formation energy", "method": {"name": "r²SCAN", "program": "dft", "known_error": "On alloys and other crystals with few anions or none in our tests, it missed measured formation enthalpies by 0.05 eV per atom and volumes by 1.5% on average. Its competing phases and elements may have used any of our builds. Put on one zero, their energies agreed within 0.13 meV per atom in nine of ten, but about one magnetic run in fifty ended in another state."}, "notes": ["A learned potential took the relaxation's first steps, and DFT finished it. No distortion of lower symmetry was looked for, except any that an order of spins or orbitals brings, so the crystal may be unstable against one.", "The values with spin–orbit coupling rest on a further run, with no atom moved. All the others leave it out.", "The hull is built from a list of measured and predicted phases of these elements, in the same method. Most of those were relaxed by a learned potential and then loosely by DFT, which in a few left the potential's cell as it was.", "In our tests the cohesive energies of 22 transition metals missed by 0.4 eV per atom on average, and a compound carries its elements' errors in proportion.", "The states at the Fermi level are averaged over about 0.1 eV.", "A label such as Y1 counts that element's sites, in the structure's order.", "The formation energy is relative to hcp Y (ferromagnetic in r²SCAN, unlike the real metal; the moments lower that metal by about 40 meV per Y atom), fcc Ir and diamond Si."], "values": {"formation_energy_eV_per_atom": -1.007, "energy_above_hull_meV_per_atom": 46, "cohesive_energy_eV_per_atom": 6.04, "band_gap_eV": 0.0, "states_at_fermi_level_per_eV_per_atom": 0.55, "unenhanced_sommerfeld_coefficient_mJ_per_K2_per_mol_of_atoms": 1.3, "density_g_per_cm3": 7.17, "volume_Å3_per_atom": 19.66, "magnetic_order": "none", "formation_energy_with_spin_orbit_eV_per_atom": -1.003, "band_gap_with_spin_orbit_eV": 0.0, "states_at_fermi_level_with_spin_orbit_per_eV_per_atom": 0.55, "dimensions_of_bonding": 3, "is_polar": false, "nearest_neighbours_Å": {"Ir–Si": 2.31, "Y–Si": 3.08, "Y–Ir": 3.09}, "neighbours": {"Y1": "4 Ir at 3.09 Å and 8 Si (4 at 3.11, 2 at 3.12 and 2 at 3.20 Å)", "Y2": "8 Si at 3.08 to 3.29 Å and 4 Ir (1 at 3.10, 2 at 3.13 and 1 at 3.18 Å)", "Ir": "3 Si (2 at 2.31 and 1 at 2.33 Å) and 6 Y at 3.09 to 3.18 Å", "Si1": "2 Ir at 2.31 Å, 1 Si at 2.38 Å and 6 Y at 3.08 to 3.18 Å", "Si2": "1 Ir at 2.33 Å, 2 Si at 2.39 Å and 6 Y at 3.09 to 3.29 Å"}, "shortest_distances_of_other_pairs_Å": {"Y–Y": 3.97, "Ir–Ir": 3.97}, "lowest_mixture_of_other_formulas": [{"formula": "YIr2Si2", "space_group": "I4/mmm", "share_of_atoms": 0.556, "formation_energy_eV_per_atom": -1.175, "structure_is_from": "the Materials Project"}, {"formula": "YSi", "space_group": "Cmcm", "share_of_atoms": 0.444, "formation_energy_eV_per_atom": -0.9, "structure_is_from": "the Materials Project"}], "energy_above_that_mixture_meV_per_atom": 46}, "structure": {"cell": {"a": 10.99, "b": 3.971, "c": 8.259, "beta": 100.99}, "sites": [["Y", "2a", 0, 0, 0], ["Y", "4i", 0.3323, 0, 0.3412], ["Ir", "4i", 0.3921, 0, 0.7238], ["Si", "4i", 0.0507, 0, 0.3847], ["Si", "4i", 0.2782, 0, 0.935]], "relaxed_in": "r²SCAN", "before_relaxation": {"source": "a calculated one from the Alexandria database", "space_group": "C2/m", "cell": {"a": 10.939, "b": 4.025, "c": 8.249, "beta": 101.69}, "sites": [["Y", "2a", 0, 0, 0], ["Y", "4i", 0.3317, 0, 0.3401], ["Ir", "4i", 0.3925, 0, 0.7235], ["Si", "4i", 0.0502, 0, 0.3844], ["Si", "4i", 0.2775, 0, 0.9361]]}}, "notes_on_the_results": {"notes": ["Another structure of this formula, one from Alexandria in space group C2/m too but with its atoms arranged differently, lies 7 meV per atom below the crystal. That structure has a formation energy of −1.014 eV per atom and 18.7 Å³ per atom, and is listed with 9 atoms in its primitive cell. On its own mesh of k-points, that structure's gap is zero in r²SCAN.", "No lower state came from starting with parallel or opposed spins."]}, "run_times": {"relaxation_and_ground_state": ["The learned potential PET-MAD, first guess at the structure, which DFT may not use (9 atoms): 12 s on 4 vCPUs (Intel Xeon).", "r²SCAN single point, 4 runs (9 atoms): from 11 s (200 k-points, light settings) to 21 s (60 k-points, spin-polarised) on 4 vCPUs (Intel Xeon), summing to 61 s.", "r²SCAN single point, 9 runs: from 4 s (9 atoms, 200 k-points, spin-polarised, light settings) to 17 s (18 atoms, 120 k-points, spin-polarised, light settings) on 16 vCPUs, summing to 1.7 min.", "r²SCAN relaxation (9 atoms, 225 k-points, 6 steps): 16 s on 16 vCPUs (Intel Xeon).", "r²SCAN single point with band energies (9 atoms, 240 k-points, bands at 353 k-points): 18 s on 16 vCPUs (Intel Xeon).", "r²SCAN single point with density of states (9 atoms, 128 k-points, 1,024-point k-mesh for the density of states): 11 s on 16 vCPUs (Intel Xeon).", "r²SCAN+SOC single point with density of states (9 atoms, 128 k-points, 1,024-point k-mesh for the density of states): 19 s on 16 vCPUs (AMD EPYC).", "Together these used 49 vCPU-minutes."]}}